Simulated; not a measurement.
{"formula": "Ba3Ga3TaSi2O14", "space_group": "P321", "property": "Bader charges", "method": {"name": "r²SCAN, with Bader's analysis of the density", "program": "our DFT code", "known_error": "In our tests on over 100 crystals, our DFT code's and VASP's mean charges of an element differed by 0.01 e in the median, and by about 0.3 e at most, in perchlorates, where our DFT code's match a calculation with all the electrons."}, "notes": ["Sites are numbered by element in the order of the structure's list, and are given only where an element's atoms differ by 0.05 e or more.", "A Bader charge is not an oxidation state: in a salt it's usually smaller, and in an alloy it also counts how the atoms share the space.", "Our own script averages the atoms' charges, and gives any maximum of the density on a bond between two like atoms of a non-metal or metalloid to those atoms.", "The values leave out spin–orbit coupling.", "The remaining notes are on the crystal's structure and ground state.", "In a wide-gap oxide of Ti, V, Nb, Ta, Mo or W, the gap in r²SCAN is typically 0 to 15% below the measured edge of absorption, by our tests."], "structure": {"cell": {"a": 8.538, "c": 5.194}, "sites": [["Ba", "3e", 0.4312, 0, 0], ["Ga", "3f", 0.7441, 0, 0.5], ["Ta", "1a", 0, 0, 0], ["Si", "2d", "1/3", "2/3", 0.4809], ["O", "2d", "1/3", "2/3", 0.7879], ["O", "6g", 0.1073, 0.2171, 0.7741], ["O", "6g", 0.176, 0.7013, 0.3553]], "relaxed_in": "r²SCAN", "starting_structure": "a measured one from the Crystallography Open Database"}, "values": {"mean_charges_e": {"Ba": 1.66, "Ga": 1.98, "Ta": 3.06, "Si": 3.3, "O": -1.47}, "charges_of_unlike_sites_e": {"O1": -1.63, "O2": -1.33, "O3": -1.56}, "mean_basin_volumes_Å3": {"Ba": 24.0, "Ga": 8.4, "Ta": 8.9, "Si": 2.9, "O": 15.4}}, "ground_state": {"method": "r²SCAN", "program": "our DFT code", "energy_above_hull_meV_per_atom": 0, "magnetic_order": "none"}, "run_times": {"this_property": ["Our DFT code, r²SCAN single point with Bader charges (23 atoms, 144 k-points): 34 s on 4 vCPUs (AMD EPYC)."]}}